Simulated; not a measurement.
{"molecule": "YEt2(OH)", "what": "How diethyl(hydroxo)yttrium ionises, takes up an electron and breaks into ions, in the gas", "formula": "C4H11OY", "ligands": {"Et": "ethyl", "OH": "hydroxo"}, "about": "Each species is calculated as one molecule in vacuum, in its lowest form found. Molecules are chosen to fill series, and some have never been made.", "note": "YEt2(OH) has 2 further Y–C contacts at a bonding distance (2.73 Å) and 2 further Y–H contacts at a bonding distance (2.36 Å).", "series": ["The ions of MEt2(OH), in the gas", "The ions of Y(OH)X2, in the gas", "The ions of YEt2X, in the gas", "The ions of YEt₃₋ₙ(OH)ₙ, in the gas", "Ions by the loss of Et from MEt2(OH), in the gas", "Ions by the loss of X from Y(OH)X2, in the gas", "Ions by the loss of Et from YEt2X, in the gas", "Ions by the loss of OH from MEt2(OH), in the gas", "Ions by the loss of OH from Y(OH)X2, in the gas", "Ions by the loss of X from YEt2X, in the gas"], "method": {"program": "PySCF 2.15.1, with density fitting. Our own code converges most of its orbitals, by direct minimisation, moves the atoms, and does some of its sums in a faster order.", "structures": "Relaxed in ωB97X-D3(BJ) and def2-TZVP (def2-SVP on C and H past 12 atoms), with core potentials beyond Kr, and with diffuse s and p functions for an anion. Differences of its forces gave the harmonic vibrations. Hirshfeld's charges and spins rest on spherical, spin-restricted Hartree–Fock atoms in their ground configurations, with fractional fillings.", "search": "A neutral's shapes, conformers and spins were searched with the learned potential OrbMol-v2, and then with DFT. Each ion was relaxed in its likely spins, first in def2-SVP, from the neutral's structure, from forms that the potential proposed and, with up to 8 atoms, from stretched and bent ones. It's the lowest form that any start reached, even if its bonds changed. Other isomers weren't searched for, and may lie lower.", "energies": "Differences of single points on those structures, with all electrons and scalar relativity (X2C), in x2c-TZVPPall with diffuse s, p and d functions (on H, x2c-TZVPall with a diffuse s). Each electronic state is the lowest found in ωB97X-D3(BJ), and the other methods start from it. Open shells are unrestricted, and so is a singlet where that was found to lower it. The main method is ωB97M-V, whose VV10 term is added after convergence, and B2GP-PLYP is a double hybrid. Each species has the spin that is lowest in ωB97M-V, unless all three other functionals put another lower. PBE0, and r²SCAN more so, tend to spread a hole or an extra electron too widely, which makes such ions too stable. An anion counts only if it holds its electron, in ωB97M-V and at its own structure, since the energy of one that doesn't depends on the basis.", "CCSD(T)": "On BHandHLYP's determinant of the same state, in x2c-QZVPPall with diffuse s to f functions (on H, x2c-TZVPPall with diffuse s and p). The empty orbitals are cut to the natural ones with fillings over about 10⁻⁴, and MP2 adds the rest. The valence is correlated, with the outer core of groups 1 to 12 and the filled d shell of groups 13 and 14. It isn't extrapolated to a complete basis.", "shared_terms": "Every method's value includes the same spin–orbit shift, from two-component X2C with Boettger's screening, in a split-valence basis, with 30% exact and 70% non-collinear Slater exchange, whose spin part is scaled where a transition metal's spin would otherwise change. In tests that scaling itself lowered a state by up to 0.14 eV (2% of an ionisation energy), and which states had it isn't recorded. The shift can also miss much of a degenerate level's lowering, which matters most in small radicals of heavy metals. Adiabatic values and thresholds are for 0 K, with the same unscaled zero-point energies. Vertical ones have none. An affinity is positive where the anion lies below the neutral.", "neutrals_whose_search_was_refined_in_PBE0-D3(BJ)_in_dft": ["YEt2(OH)", "C2H5", "YEt2", "OH"]}, "checks_against_measurements": ["On 24 measured vertical ionisation energies of transition metals' compounds (d⁰ and d¹⁰ halides and oxides, metallocenes and two carbonyls), ωB97M-V is off by a mean of 0.22 eV (2.3%), which passes the limit of 5% that was set beforehand, as do its trends. It had no case like this one, so this counts as unchecked.", "On 23 measured adiabatic ionisation energies of transition metals' compounds (small oxides, carbonyls, Cp compounds and three monofluorides), ωB97M-V is off by a mean of 0.22 eV (2.9%), which passes the limit of 5% that was set beforehand, as do its trends. It had no case like this one, so this counts as unchecked.", "On 36 measured adiabatic electron affinities of transition metals' compounds (mostly oxides and carbonyls, with only two halides), ωB97M-V is off by a mean of 0.20 eV (9.8%), which passes the limit of 12% that was set beforehand, as do its trends. It had no case like this one, so this counts as unchecked.", "On 14 measured vertical detachment energies (two thirds of them of metal halides' closed-shell anions), ωB97M-V is off by a mean of 0.13 eV (2.7%), but that is too few to judge. It gave no value for 1 more. Its mean signed error is -2.0%, and its largest is 0.22 eV. Its differences between related molecules are 17% off, and 5 of the 5 that are clearly not zero have the right sign. The other methods' mean errors are PBE0-D3(BJ) 11.1% on 14, r²SCAN-D4 15.0% on 14, B2GP-PLYP-D3(BJ) 5.4% on 14, CCSD(T) 1.2% on 14.", "On 16 measured thresholds of dissociative ionisation (of halomethanes, three hydrides and three carbonyls), ωB97M-V is off by a mean of 0.25 eV (2.1%), which passes the limit of 3% that was set beforehand, as do its trends. It had no case like this one, so this counts as unchecked.", "Vertical affinities and the other thresholds have no check of their own."], "check_of_the_search": "120 of these molecules, of up to 25 atoms, were drawn at random and calculated again from other starts, with twice the search. Of 63 main-group ones, 59 kept their ionisation energies and adiabatic affinity within 0.05 eV (about 0.5% of an ionisation energy), and in 1 a value changed by over 0.2 eV or only one search found the ion. Of 57 with a transition metal, 54 kept their ionisation energies and adiabatic affinity within 0.05 eV (about 0.5% of an ionisation energy), and in none a value changed by over 0.2 eV or only one search found the ion.", "check_in_a_second_code": "Psi4 1.11 repeated ωB97M-V's single points for 56 small molecules drawn at random, from its own first guess and with no search for the electronic state. Of 99 adiabatic ionisation energies and affinities, 88 agree within 0.02 eV (about 0.2% of an ionisation energy, or 1% of an affinity), and 9 differ by over 0.1 eV. In 8 of those Psi4's total energies are the higher, as they would be if it stopped in a higher state. The median difference is 0.3 meV. ", "ionisation": {"vertical_ionisation_energy": {"eV": {"ωB97M-V": 7.86, "PBE0-D3(BJ)": 7.5, "r²SCAN-D4": 7.3, "B2GP-PLYP-D3(BJ)": 7.66, "CCSD(T)": 7.83}, "agreement": "They agree on its sign, and span 0.56 eV (7% of ωB97M-V's).", "of_which_eV": {"spin–orbit": 0.0}}, "adiabatic_ionisation_energy": {"eV": {"ωB97M-V": 7.05, "PBE0-D3(BJ)": 6.89, "r²SCAN-D4": 6.77, "B2GP-PLYP-D3(BJ)": 6.97, "CCSD(T)": 7.08}, "agreement": "They agree on its sign, and span 0.31 eV (4% of ωB97M-V's).", "of_which_eV": {"zero-point": 0.01, "spin–orbit": 0.0}}, "the_ion's_relaxation_from_the_neutral's_structure_in_ωB97M-V_eV": -0.81, "the_orbital_that_is_emptied_in_ωB97M-V": {"percent_on": {"C 2p": 70, "Y 4d": 11, "H 1s": 7, "C 2s": 5}, "rms_radius_Å": 2.2, "without_that_electron_it_is_a": "doublet"}}, "attachment": {"adiabatic_electron_affinity": {"the_ion_is": "rearranged", "eV": {"ωB97M-V": 0.31, "PBE0-D3(BJ)": 0.48, "r²SCAN-D4": 0.46, "B2GP-PLYP-D3(BJ)": 0.45, "CCSD(T)": 0.53}, "agreement": "They agree on its sign, and span 0.22 eV (71% of ωB97M-V's).", "of_which_eV": {"zero-point": 0.03, "spin–orbit": 0.0}}, "anion's_vertical_detachment_energy": {"the_ion_is": "rearranged", "eV": {"ωB97M-V": 0.65, "PBE0-D3(BJ)": 0.79, "r²SCAN-D4": 0.79, "B2GP-PLYP-D3(BJ)": 0.76, "CCSD(T)": 0.84}, "agreement": "They agree on its sign, and span 0.19 eV (29% of ωB97M-V's).", "of_which_eV": {"spin–orbit": 0.0}}, "the_extra_electron's_orbital_in_the_relaxed_anion_in_ωB97M-V": {"percent_on": {"Y 5s": 40, "Y 4d": 18, "beyond the free atoms' filled and partly filled shells": 35}, "rms_radius_Å": 2.9, "without_that_electron_it_is_a": "singlet"}, "notes": ["At the neutral's structure, YEt2(OH)⁻ isn't bound in these calculations, so no vertical affinity is given.", "YEt2(OH)⁻ has 2 stretched or broken Y–H bonds (3.42 Å).", "A spectrum is unlikely to show the adiabatic value, since that form is so unlike the neutral, and a barrier may lie between them."]}, "breaking": {"a_threshold_is": "The least energy that an electron has to bring, for two parts at rest in their lowest forms. An ion can appear later than that, since no barrier or rate of breaking is calculated, and attachment happens only at the molecule's resonances, which aren't calculated either. A negative threshold means that the step gives out energy. To break a bond into neutrals or an ion pair, an electron usually has to excite the molecule first, which can take several eV more than the energy given. Only the breaks that are listed were calculated, and another, such as one within a ligand or the loss of H2 or HX, may need less.", "breaks": [{"parts": [{"species": "YEt(OH)", "name": "ethyl(hydroxo)yttrium", "spins": {"YEt(OH)": "doublet", "YEt(OH)⁺": "singlet", "YEt(OH)⁻": "singlet"}, "in_ωB97M-V_eV": {"adiabatic ionisation energy, to YEt(OH)⁺ (rearranged)": 5.25, "adiabatic electron affinity": 0.85}, "notes": ["YEt(OH)⁺ has 1 new Y–C contact at a bonding distance (2.63 Å) and 1 new Y–H contact at a bonding distance (2.24 Å).", "In the search's def2-SVP, the lowest form with the neutral's bonds is a singlet 0.3 eV higher, which may not be a minimum."]}, {"species": "C2H5", "name": "ethyl radical", "spins": {"C2H5": "doublet", "C2H5⁺": "singlet", "C2H5⁻": "singlet"}, "in_ωB97M-V_eV": {"adiabatic ionisation energy": 7.99, "adiabatic electron affinity": -0.24}}], "thresholds": [{"bond dissociation energy at 0 K": "YEt2(OH) → YEt(OH) + C2H5", "eV": {"ωB97M-V": 2.76, "PBE0-D3(BJ)": 2.56, "r²SCAN-D4": 2.49, "B2GP-PLYP-D3(BJ)": 2.62, "CCSD(T)": 2.73}, "agreement": "They agree on its sign, and span 0.27 eV (10% of ωB97M-V's).", "of_which_eV": {"zero-point": -0.08, "spin–orbit": 0.0}}, {"dissociative ionisation": "e⁻ + YEt2(OH) → YEt(OH)⁺ (rearranged) + C2H5 + 2 e⁻", "eV": {"ωB97M-V": 8.02, "PBE0-D3(BJ)": 7.88, "r²SCAN-D4": 7.76, "B2GP-PLYP-D3(BJ)": 8.0, "CCSD(T)": 8.1}, "agreement": "They agree on its sign, and span 0.34 eV (4% of ωB97M-V's).", "of_which_eV": {"zero-point": -0.05, "spin–orbit": 0.0}, "dissociation_energy_of_YEt2(OH)⁺_into_these_in_ωB97M-V_eV": 0.97}, {"dissociative ionisation": "e⁻ + YEt2(OH) → YEt(OH) + C2H5⁺ + 2 e⁻", "eV": {"ωB97M-V": 10.76, "PBE0-D3(BJ)": 10.72, "r²SCAN-D4": 10.78, "B2GP-PLYP-D3(BJ)": 10.71, "CCSD(T)": 10.82}, "agreement": "They agree on its sign, and span 0.11 eV (1% of ωB97M-V's).", "of_which_eV": {"zero-point": -0.04, "spin–orbit": 0.0}, "dissociation_energy_of_YEt2(OH)⁺_into_these_in_ωB97M-V_eV": 3.71}, {"dissociative attachment": "e⁻ + YEt2(OH) → YEt(OH)⁻ + C2H5", "eV": {"ωB97M-V": 1.92, "PBE0-D3(BJ)": 1.81, "r²SCAN-D4": 1.83, "B2GP-PLYP-D3(BJ)": 1.79, "CCSD(T)": 1.68}, "agreement": "They agree on its sign, and span 0.24 eV (12% of ωB97M-V's).", "of_which_eV": {"zero-point": -0.12, "spin–orbit": 0.0}, "dissociation_energy_of_YEt2(OH)⁻_into_these_in_ωB97M-V_eV": 2.23}, {"dissociative attachment": "e⁻ + YEt2(OH) → YEt(OH) + C2H5⁻", "eV": {"ωB97M-V": 3.01, "PBE0-D3(BJ)": 2.95, "r²SCAN-D4": 2.93, "B2GP-PLYP-D3(BJ)": 2.96, "CCSD(T)": 2.95}, "agreement": "They agree on its sign, and span 0.08 eV (3% of ωB97M-V's).", "of_which_eV": {"zero-point": -0.12, "spin–orbit": 0.0}, "dissociation_energy_of_YEt2(OH)⁻_into_these_in_ωB97M-V_eV": 3.32}, {"ion pair": "e⁻ + YEt2(OH) → YEt(OH)⁺ (rearranged) + C2H5⁻ + e⁻", "eV": {"ωB97M-V": 8.26, "PBE0-D3(BJ)": 8.27, "r²SCAN-D4": 8.19, "B2GP-PLYP-D3(BJ)": 8.34, "CCSD(T)": 8.32}, "agreement": "They agree on its sign, and span 0.15 eV (2% of ωB97M-V's).", "of_which_eV": {"zero-point": -0.09, "spin–orbit": 0.0}}]}, {"parts": [{"species": "YEt2", "name": "diethylyttrium", "spins": {"YEt2": "doublet", "YEt2⁺": "singlet", "YEt2⁻": "singlet"}, "in_ωB97M-V_eV": {"adiabatic ionisation energy": 5.06, "adiabatic electron affinity, to YEt2⁻ (rearranged)": 0.81}, "notes": ["YEt2 has 2 further Y–C contacts at a bonding distance (2.75 Å) and 2 further Y–H contacts at a bonding distance (2.38 Å).", "YEt2⁻ has 2 stretched or broken Y–H bonds (3.64 Å)."]}, {"species": "OH", "name": "hydroxyl radical", "spins": {"OH": "doublet", "OH⁺": "triplet", "OH⁻": "singlet"}, "in_ωB97M-V_eV": {"adiabatic ionisation energy": 12.98, "adiabatic electron affinity": 1.7}}], "thresholds": [{"bond dissociation energy at 0 K": "YEt2(OH) → YEt2 + OH", "eV": {"ωB97M-V": 5.61, "PBE0-D3(BJ)": 5.34, "r²SCAN-D4": 5.38, "B2GP-PLYP-D3(BJ)": 5.57, "CCSD(T)": 5.62}, "agreement": "They agree on its sign, and span 0.28 eV (5% of ωB97M-V's).", "of_which_eV": {"zero-point": -0.11, "spin–orbit": 0.0}}, {"dissociative ionisation": "e⁻ + YEt2(OH) → YEt2⁺ + OH + 2 e⁻", "eV": {"ωB97M-V": 10.68, "PBE0-D3(BJ)": 10.46, "r²SCAN-D4": 10.46, "B2GP-PLYP-D3(BJ)": 10.68, "CCSD(T)": 10.77}, "agreement": "They agree on its sign, and span 0.31 eV (3% of ωB97M-V's).", "of_which_eV": {"zero-point": -0.07, "spin–orbit": 0.0}, "dissociation_energy_of_YEt2(OH)⁺_into_these_in_ωB97M-V_eV": 3.63}, {"dissociative ionisation": "e⁻ + YEt2(OH) → YEt2 + OH⁺ + 2 e⁻", "eV": {"ωB97M-V": 18.59, "PBE0-D3(BJ)": 18.3, "r²SCAN-D4": 18.37, "B2GP-PLYP-D3(BJ)": 18.5, "CCSD(T)": 18.54}, "agreement": "They agree on its sign, and span 0.29 eV (2% of ωB97M-V's).", "of_which_eV": {"zero-point": -0.15, "spin–orbit": 0.0}, "dissociation_energy_of_YEt2(OH)⁺_into_these_in_ωB97M-V_eV": 11.54}, {"dissociative attachment": "e⁻ + YEt2(OH) → YEt2⁻ (rearranged) + OH", "eV": {"ωB97M-V": 4.81, "PBE0-D3(BJ)": 4.64, "r²SCAN-D4": 4.79, "B2GP-PLYP-D3(BJ)": 4.73, "CCSD(T)": 4.59}, "agreement": "They agree on its sign, and span 0.22 eV (5% of ωB97M-V's).", "of_which_eV": {"zero-point": -0.12, "spin–orbit": 0.0}, "dissociation_energy_of_YEt2(OH)⁻_into_these_in_ωB97M-V_eV": 5.12}, {"dissociative attachment": "e⁻ + YEt2(OH) → YEt2 + OH⁻", "eV": {"ωB97M-V": 3.91, "PBE0-D3(BJ)": 3.76, "r²SCAN-D4": 3.77, "B2GP-PLYP-D3(BJ)": 3.83, "CCSD(T)": 3.84}, "agreement": "They agree on its sign, and span 0.15 eV (4% of ωB97M-V's).", "of_which_eV": {"zero-point": -0.11, "spin–orbit": 0.0}, "dissociation_energy_of_YEt2(OH)⁻_into_these_in_ωB97M-V_eV": 4.22}, {"ion pair": "e⁻ + YEt2(OH) → YEt2⁺ + OH⁻ + e⁻", "eV": {"ωB97M-V": 8.97, "PBE0-D3(BJ)": 8.89, "r²SCAN-D4": 8.85, "B2GP-PLYP-D3(BJ)": 8.94, "CCSD(T)": 8.99}, "agreement": "They agree on its sign, and span 0.14 eV (2% of ωB97M-V's).", "of_which_eV": {"zero-point": -0.07, "spin–orbit": 0.0}}]}], "notes": ["In ωB97M-V the lowest dissociative ionisation here is e⁻ + YEt2(OH) → YEt(OH)⁺ (rearranged) + C2H5 + 2 e⁻, at 8.02 eV. It's the lowest in the other methods too.", "Of the thresholds given, the lowest whose ion keeps its own bonds is e⁻ + YEt2(OH) → YEt2⁺ + OH + 2 e⁻, at 10.68 eV.", "In ωB97M-V the lowest dissociative attachment here is e⁻ + YEt2(OH) → YEt(OH)⁻ + C2H5, at 1.92 eV. It's the lowest in the other methods too."]}, "structures": [{"species": "YEt2(OH)", "spin": "singlet", "in_ωB97X-D3(BJ)": {"parts": [{"part": "Y", "count": 1, "Hirshfeld_charge_e": 0.76}, {"part": "Et", "count": 2, "distances_Å": {"Y–C": 2.337}, "Hirshfeld_charge_e": -0.22}, {"part": "OH", "count": 1, "distances_Å": {"Y–O": 2.029}, "Hirshfeld_charge_e": -0.32}], "angles_degrees": {"C–Y–C": [116], "C–Y–O": [120]}, "zero_point_energy_eV": 3.741, "atoms_Å": "Y 0.000 0.000 0.000; C -0.641 1.903 1.847; C 0.232 2.238 0.631; H -1.288 0.976 1.720; H -0.040 1.687 2.746; H -1.397 2.656 2.126; H 1.172 2.716 0.944; H -0.296 2.928 -0.052; C -2.333 -1.043 -0.956; C -1.297 -0.417 -1.898; H -2.237 -2.139 -0.899; H -2.251 -0.703 0.126; H -3.390 -0.813 -1.174; H -1.034 -1.113 -2.709; H -1.691 0.510 -2.353; O 1.368 -1.369 0.610; H 2.071 -1.978 0.824"}}, {"species": "YEt2(OH)⁺", "spin": "doublet", "⟨S²⟩_in_ωB97M-V": 0.75, "starts_relaxed": {"by the learned potential": 30, "by DFT": 3}, "in_ωB97X-D3(BJ)": {"parts": [{"part": "Y", "count": 1, "Hirshfeld_charge_e": 0.92, "Hirshfeld_spin": 0.12}, {"part": "Et", "count": 1, "distances_Å": {"Y–C": 2.255}, "Hirshfeld_charge_e": -0.06, "Hirshfeld_spin": 0.0}, {"part": "Et", "count": 1, "distances_Å": {"Y–C": 2.68}, "Hirshfeld_charge_e": 0.38, "Hirshfeld_spin": 0.87}, {"part": "OH", "count": 1, "distances_Å": {"Y–O": 1.959}, "Hirshfeld_charge_e": -0.24, "Hirshfeld_spin": 0.01}], "angles_degrees": {"C–Y–C": [112], "C–Y–O": [112, 118]}, "zero_point_energy_eV": 3.747, "atoms_Å": "Y 0.000 0.000 0.000; C 1.913 1.726 0.631; C 0.445 2.145 0.536; H 2.502 2.008 -0.256; H 2.445 2.083 1.525; H 2.087 0.596 0.710; H 0.294 2.946 -0.201; H 0.057 2.484 1.512; C -2.685 0.052 0.344; C -2.134 -0.934 1.325; H -2.262 1.074 0.451; H -3.767 0.196 0.536; H -2.622 -0.286 -0.707; H -2.263 -2.009 1.149; H -1.938 -0.621 2.359; O 0.062 -0.287 -1.937; H 0.123 -0.302 -2.894"}}, {"species": "YEt2(OH)⁻", "spin": "doublet", "⟨S²⟩_in_ωB97M-V": 0.75, "starts_relaxed": {"by the learned potential": 30, "by DFT": 3}, "in_ωB97X-D3(BJ)": {"parts": [{"part": "Y", "count": 1, "Hirshfeld_charge_e": 0.19, "Hirshfeld_spin": 0.9}, {"part": "Et", "count": 2, "distances_Å": {"Y–C": 2.405}, "Hirshfeld_charge_e": -0.43, "Hirshfeld_spin": 0.05}, {"part": "OH", "count": 1, "distances_Å": {"Y–O": 2.049}, "Hirshfeld_charge_e": -0.35, "Hirshfeld_spin": 0.01}], "angles_degrees": {"C–Y–C": [101], "C–Y–O": [107, 110]}, "zero_point_energy_eV": 3.712, "atoms_Å": "Y 0.000 0.000 0.000; C -1.039 2.930 -1.045; C 0.255 2.349 -0.448; H -1.288 2.453 -2.010; H -1.909 2.752 -0.383; H -1.016 4.025 -1.232; H 0.509 2.889 0.489; H 1.104 2.537 -1.137; C -0.224 -0.363 -3.244; C -1.067 -0.745 -2.016; H -0.682 -0.621 -4.223; H 0.765 -0.858 -3.221; H -0.021 0.724 -3.275; H -2.071 -0.275 -2.089; H -1.253 -1.839 -2.013; O 1.845 -0.886 0.083; H 2.695 -1.314 0.153"}}], "run_times": ["ωB97X-D3(BJ) relaxations of a neutral species, with its vibrations, and its single points in four functionals and with spin–orbit coupling, and its ions at that structure, its Hartree–Fock orbitals and its dipole in small fields, in PySCF, 2 runs (15 to 17 atoms): 690 to 749 s each on 8 vCPUs (Intel Xeon).", "CCSD(T) in a quadruple-zeta basis, in PySCF, 11 runs (15 to 17 atoms): 188 to 3,659 s each on 16 vCPUs (AMD EPYC, Intel Xeon).", "search over the ions' shapes, conformers and spins, with the learned potential OrbMol-v2, 4 runs (7 to 17 atoms): 40 to 101 s each on 4 vCPUs (AMD EPYC).", "ωB97X-D3(BJ) relaxations of a cation, with its vibrations, and its single points in four functionals and with spin–orbit coupling, in PySCF, 2 runs (15 to 17 atoms): 462 to 489 s each on 8 vCPUs (AMD EPYC).", "ωB97X-D3(BJ) relaxations of an anion, with its vibrations, and its single points in four functionals and with spin–orbit coupling, in PySCF, 2 runs (15 to 17 atoms): 829 to 927 s each on 8 vCPUs (AMD EPYC, Intel Xeon).", "search over shapes, conformers and spins, with the learned potential OrbMol-v2 (10 atoms): 23 s on 4 vCPUs (AMD EPYC).", "ωB97X-D3(BJ) relaxations of a neutral species, with its vibrations, and its single points in four functionals and with spin–orbit coupling, and its ions at that structure, its Hartree–Fock orbitals and its dipole in small fields, in PySCF, 3 runs (2 to 10 atoms): 21 to 933 s each on 4 vCPUs (AMD EPYC).", "CCSD(T) in a quadruple-zeta basis, in PySCF, 6 runs (10 atoms): 136 to 748 s each on 8 vCPUs (AMD EPYC, Intel Xeon).", "ωB97X-D3(BJ) relaxations of a cation, with its vibrations, and its single points in four functionals and with spin–orbit coupling, in PySCF, 3 runs (2 to 10 atoms): 16 to 591 s each on 4 vCPUs (AMD EPYC).", "ωB97X-D3(BJ) relaxations of an anion, with its vibrations, and its single points in four functionals and with spin–orbit coupling, in PySCF, 3 runs (2 to 10 atoms): 16 to 779 s each on 4 vCPUs (AMD EPYC, Intel Xeon).", "CCSD(T) in a quadruple-zeta basis, in PySCF, 6 runs (2 to 7 atoms): 8 to 39 s each on 4 vCPUs (AMD EPYC)."]}